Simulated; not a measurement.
{"formula": "SnGeO4", "space_group": "Cmmm", "property": "point defect", "of": {"defect": "Sn vacancy"}, "method": {"name": "HSE06 supercell at one k-point, with the atoms held where r²SCAN left them after a search in PBEsol, and corrected for its size", "program": "VASP 6.6.1, with our DFT code for the band gap and the permittivities, and pydefect 0.10.1 for the correction", "known_error": "This sort of defect wasn't checked systematically, but donors' levels deeper than 0.1 eV were 0.3 eV from measured ones on average, and anion vacancies' 0.5 eV; it binds localised holes less deeply than our study in r²SCAN, by up to 2 eV in the widest gaps."}, "notes": ["Charges from +4 to −4 were calculated, in a supercell of 78 atoms whose images lie 9.7 Å apart. There, at one mean-value k-point, away from Γ, VASP relaxed 54 defect structures with PBEsol, and then, with r²SCAN, the best at each charge that the defect held. A relaxation stops, often at its first step in the second functional, once it is predicted to gain under 4 meV more in the first or 8 meV in the second, and that gain is counted. One that runs out of steps may have up to 50 meV left. The size correction (after Kumagai and Oba) uses a static permittivity of 11.7 to 13.8 by axis.", "Only the nearest neighbours are listed, so longer bonds may be left out.", "The remaining notes are on the crystal's structure and ground state.", "The gap of an oxide of Zn, Cd, In or tetravalent Sn in r²SCAN is often half the real one."], "caution": "Some of these results are doubtful; see the notes after them.", "structure": {"cell": {"a": 6.428, "b": 6.545, "c": 3.043}, "sites": [["Sn", "2a", 0, 0, 0], ["Ge", "2c", 0.5, 0, 0.5], ["O", "4h", 0.2084, 0, 0.5], ["O", "4i", 0, 0.3166, 0]], "relaxed_in": "r²SCAN", "starting_structure": "a calculated one from the Open Quantum Materials Database"}, "values": {"host_band_gap_eV": 2.97, "stable_charges": null, "transition_levels": [{"charges": "+3/+1", "above_valence_band_eV": null, "below_conduction_band_eV": null}, {"charges": "+1/0", "above_valence_band_eV": 0.99, "below_conduction_band_eV": 1.98}, {"charges": "0/-1", "above_valence_band_eV": 2.01, "below_conduction_band_eV": 0.96}, {"charges": "-1/-3", "above_valence_band_eV": 2.11, "below_conduction_band_eV": 0.86}, {"charges": "-3/-4", "above_valence_band_eV": 2.17, "below_conduction_band_eV": 0.8}]}, "ground_state": {"method": "r²SCAN", "program": "our DFT code", "energy_above_hull_meV_per_atom": 51, "magnetic_order": "none"}, "notes_on_the_results": {"notes": ["VASP then ran HSE06 on ten of the defect's structures and on the perfect cell, with the atoms held. Those are the states that were stable in r²SCAN or might become so, and the hybrid hasn't tested any other charge. The valence-band top is the perfect cell's highest level, moved by r²SCAN's step from its k-point to the true top, and the gap of 3.0 eV is HSE06's by our DFT code. These values leave out spin–orbit coupling, which hardly changes the ground state's gap.", "The study in r²SCAN has these doubts. The closed shell at a charge of +2 came out unstable beside a stable open one, from whose structure it wasn't started. So a lower form or spin of it may have been missed, and its energy and levels aren't settled. By this method a hole also traps itself in the perfect crystal, by 0.30 eV, so no more than the rest of its depth binds it to the defect. The hybrid ran only on its structures, so a level beside a charge of +2 isn't settled here either.", "A hybrid can put a charge's structures and spins in another order than r²SCAN does, and tends to favour bonds between anions. So any other one that r²SCAN had relaxed was to be repeated too, if by r²SCAN's differences of energy it would come within 0.2 eV of being stable in HSE06, or within 0.8 eV where it has more such bonds than r²SCAN's choice. None came so near.", "As the Fermi level rises through the gap, the defect's charge seems to go from +3 to +1, then 0, then −1, then −3, then −4. (+3/+1) isn't settled, and came out 0.98 eV above the valence-band top and 1.99 eV below the conduction-band bottom. It takes more than one electron at once (negative U), and there the charge +2 lies 0.92 eV higher. (+1/0) lies 0.99 eV above the valence-band top and 1.98 eV below the conduction-band bottom. (0/−1) lies 2.01 eV above the valence-band top and 0.96 eV below the conduction-band bottom. (−1/−3) lies 2.11 eV above the valence-band top and 0.86 eV below the conduction-band bottom. It takes more than one electron at once (negative U), and there the charge −2 lies 0.88 eV higher. (−3/−4) lies 2.17 eV above the valence-band top and 0.80 eV below the conduction-band bottom.", "At a charge of −4, its 6 nearest O (at first 2.03 to 2.07 Å away) move about 0.05 Å outwards. At a charge of −3, with one unpaired electron and 81% of the atoms' spin on one O, its 6 nearest O (at first 2.03 to 2.07 Å away) move about 0.05 Å outwards. At a charge of −1, with one unpaired electron and 88% of the atoms' spin on two O, one O atom nearby moves 1.2 Å, and then has 1 O at 1.34 Å. At a charge of 0, one O atom nearby moves 1.7 Å, and then has 2 O at 1.47 Å. At a charge of +1, with one unpaired electron and 76% of the atoms' spin on one O, one O atom nearby moves 1.7 Å, and then has 2 O at 1.46 Å.", "At a charge of +1, HSE06 leaves a force of 1.8 eV/Å, net of any in the perfect cell, on an atom, so that state might gain up to some tenths of an eV by relaxing. With self-interaction taken out, the study in r²SCAN traps a hole 2.33 eV from the valence-band top, at a charge of −3. Methods can differ by half an eV or more on such a carrier, even on one structure.", "At a charge of +2 at least one starting structure didn't settle, or rearranged the whole cell, and is left out. At a charge of −2 or above, the vacancy's holes can bond the anions around it in many ways. So further starting structures brought those anions together, or moved one towards the empty site. The most promising new structures, if any, were also relaxed in r²SCAN, and count where it finds them clearly lower. A still lower one isn't ruled out.", "HSE06 often makes so wide a gap too narrow, by a few tenths of an eV or, in the widest, by over 2 eV, so levels may lie further from one edge or both than is given, and one just inside the true gap may be missed."]}, "run_times": {"this_property": ["Our DFT code, r²SCAN single point (6 atoms, 128 k-points): 4 s on 4 vCPUs (Intel Xeon 6975P-C).", "Our DFT code, HSE06 single point (6 atoms, 128 k-points): 8 s on 16 vCPUs (Intel Xeon).", "Our DFT code, r²SCAN single point with band energies (6 atoms, 432 k-points, bands at 4 k-points): 6 s on 4 vCPUs (Intel Xeon 6975P-C).", "Our DFT code, r²SCAN DFPT Γ-point phonons, permittivity and Born charges with their ground state (6 atoms, 216 k-points, further k-points of its own for the field's response): 48 s on 4 vCPUs (Intel Xeon 6975P-C).", "pydefect, finite-size charge corrections, 64 runs: 2 to 4 s each on 4 vCPUs, summing to 2.9 min.", "Its runs, timed or not, include those on the perfect crystal, and the semilocal search for the defect's structures."]}}